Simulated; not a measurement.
{"formula": "ZnS", "space_group": "P6_3mc", "property": "band gap under pressure", "method": {"name": "r²SCAN, from cells of slightly less and more volume with the shape and atoms relaxed, at 0 K", "program": "dft", "known_error": "In our tests of r²SCAN on nine mostly stiff crystals without moments, the gap's dE/d ln V was on average 1.0 eV from the measured one and its dE/dP 7 meV per GPa, though a soft crystal's error per GPa can be many times that."}, "notes": ["The remaining notes are on the crystal's structure and ground state.", "The gap in r²SCAN is typically 20 to 30% too narrow, by our tests."], "values": {"gap_slope_with_pressure_meV_per_GPa": 58.8, "gap_slope_with_log_volume_eV": -4.61, "least_direct_gap_slope_with_log_volume_eV": -4.61, "hydrostatic_bulk_modulus_GPa": 78.5}, "measured": ["Measured on ZnS (cubic, F-43m): bulk modulus 76.5 GPa (single crystal, 293 K, from single-crystal elastic constants).", "Measured on ZnS (zincblende, F-43m): bulk modulus 77.6 GPa.", "Measured on ZnS (phase not stated): bulk modulus 76.3 GPa.", "Measured on ZnS (phase not stated): pressure slope of the gap 64 meV/GPa.", "Measured on ZnS (phase not stated): pressure slope of the gap 57 meV/GPa (direct gap E0).", "Measured on ZnS (phase not stated): pressure slope of the gap 63.5 meV/GPa (linear coefficient)."], "structure": {"cell": {"a": 3.81, "c": 24.913}, "sites": [["Zn", "2a", 0, 0, 0], ["Zn", "2b", "1/3", "2/3", 0.1249], ["Zn", "2b", "1/3", "2/3", 0.3751], ["Zn", "2b", "1/3", "2/3", 0.75], ["S", "2a", 0, 0, 0.0937], ["S", "2b", "1/3", "2/3", 0.2186], ["S", "2b", "1/3", "2/3", 0.4688], ["S", "2b", "1/3", "2/3", 0.8438]], "relaxed_in": "r²SCAN", "starting_structure": "a measured one from the Crystallography Open Database"}, "ground_state": {"method": "r²SCAN", "program": "dft", "energy_above_hull_meV_per_atom": 0, "band_gap_eV": 2.72, "magnetic_order": "none"}, "notes_on_the_results": {"notes": ["With 2% less and more volume (steps of 0.02 in ln V), and the shape and atoms relaxed, the pressure changes by +1.64 and −1.50 GPa, which is a bulk modulus of 78.5 GPa. Each 1% of volume changes a by 0.34% and c by 0.32%.", "The r²SCAN gap changes by +93 meV when squeezed and by −92 meV when stretched, so dE/d ln V is −4.61 eV and dE/dP is 58.8 meV per GPa.", "The gap stays direct, so the least direct gap has nearly the same slope."]}, "run_times": {"this_property": ["r²SCAN relaxation in a fixed cell, 5 runs (16 atoms, 200 k-points): from 11 s (1 step) to 20 s (4 steps) on 16 vCPUs (AMD EPYC), summing to 70 s.", "r²SCAN single point with band energies, 3 runs (16 atoms, 36 k-points, bands at 24 k-points): 12 to 19 s each on 4 vCPUs (AMD EPYC), summing to 47 s.", "Together these used 22 vCPU-minutes."]}}